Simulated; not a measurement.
{"formula": "MgSO4", "space_group": "Pnma", "property": "point defect", "of": {"defect": "Tb on Mg's site"}, "method": {"name": "HSE06 supercell at one k-point, with the atoms held where r²SCAN left them after a search in PBEsol, and corrected for its size, with the 4f electrons of Tb held in the core, as many as Tb³⁺ has", "program": "VASP 6.6.1, with our DFT code for the band gap and the permittivities, and pydefect 0.10.1 for the correction", "known_error": "This sort of defect wasn't checked systematically, but donors' levels deeper than 0.1 eV were 0.3 eV from measured ones on average, and anion vacancies' 0.5 eV; any level at which the 4f shell of Tb gains or loses an electron is missing, and so is any charge that needs one."}, "notes": ["Charges from +1 to −1 were calculated, in a supercell of 96 atoms whose images lie 10.9 Å apart. There, at one mean-value k-point, away from Γ, VASP relaxed 13 defect structures with PBEsol, and then, with r²SCAN, the best at each charge that the defect held. A relaxation stops, often at its first step in the second functional, once it is predicted to gain under 4 meV more in the first or 8 meV in the second, and that gain is counted. One that runs out of steps may have up to 50 meV left. The size correction (after Kumagai and Oba) uses a static permittivity of 6.6 to 9.5 by axis.", "The 4f electrons of Tb are held in the core, so any band edge, level or trapping that they would bring is left out.", "This Tb has its usual valence at a charge of +1, so at −1 the last electrons may be trapped on the host's atoms beside it. Only the nearest neighbours are listed, so longer bonds may be left out.", "The remaining notes are on the crystal's structure and ground state.", "The gap in r²SCAN is typically 20 to 30% too narrow, by our tests."], "caution": "Some of these results are doubtful; see the notes after them.", "structure": {"cell": {"a": 8.611, "b": 6.66, "c": 4.756}, "sites": [["Mg", "4a", 0, 0, 0], ["S", "4c", 0.1788, 0.25, 0.476], ["O", "4c", 0.1244, 0.25, 0.7728], ["O", "4c", 0.3529, 0.25, 0.4613], ["O", "8d", 0.1249, 0.0674, 0.3367]], "relaxed_in": "r²SCAN", "starting_structure": "a measured one from the Crystallography Open Database"}, "values": {"host_band_gap_eV": 7.84, "stable_charges": [1, -1], "transition_levels": [{"charges": "+1/-1", "above_valence_band_eV": 5.24, "below_conduction_band_eV": 2.6}]}, "ground_state": {"method": "r²SCAN", "program": "our DFT code", "energy_above_hull_meV_per_atom": 5, "magnetic_order": "none"}, "notes_on_the_results": {"notes": ["VASP then ran HSE06 on three of the defect's structures and on the perfect cell, with the atoms held. Those are the states that were stable in r²SCAN or might become so, and the hybrid hasn't tested any other charge. The valence-band top is the perfect cell's highest level, moved by r²SCAN's step from its k-point to the true top, and the gap of 7.8 eV is HSE06's by our DFT code.", "As the Fermi level rises through the gap, the defect's charge goes from +1 to −1. (+1/−1) lies 5.24 eV above the valence-band top and 2.60 eV below the conduction-band bottom. It takes more than one electron at once (negative U), and there the charge 0 lies 1.02 eV higher.", "Counting from the valence-band top, the study from r²SCAN's energies, in the same gap, has (+1/−1) at 5.08 eV.", "At a charge of +1, it has 6 O at 2.20 to 2.46 Å, where Mg had 6 O at 1.98 to 2.26 Å, and lies 0.3 Å off the site. At a charge of −1, it has 3 O at 1.97 to 2.33 Å, where Mg had 6 O at 1.98 to 2.26 Å (of which 3 O are now 2.47 to 2.57 Å away), and lies 0.7 Å off the site, and one O atom has moved 1.3 Å off its site.", "At a charge of −1, HSE06 leaves a force of 0.9 eV/Å, net of any in the perfect cell, on an atom, so that state might gain up to some tenths of an eV by relaxing.", "HSE06 often makes so wide a gap too narrow, by a few tenths of an eV or, in the widest, by over 2 eV, so levels may lie further from one edge or both than is given, and one just inside the true gap may be missed.", "The remaining notes are on the crystal's structure and ground state.", "The crystal lies 5 meV per atom above another structure of this formula, a measured one (COD 2300128) in space group Cmcm."]}, "run_times": {"this_property": ["Our DFT code, r²SCAN single point (24 atoms, 36 k-points): 7 s on 4 vCPUs (Intel Xeon).", "Our DFT code, HSE06 single point with band energies (24 atoms, 24 k-points, bands at 2 k-points): 49 s on 16 vCPUs (Intel Xeon).", "Our DFT code, r²SCAN single point with band energies (24 atoms, 90 k-points, bands at 4 k-points): 18 s on 4 vCPUs (Intel Xeon).", "Our DFT code, r²SCAN DFPT Γ-point phonons, permittivity and Born charges with their ground state (24 atoms, 36 k-points, further k-points of its own for the field's response): 1.9 min on 4 vCPUs (Intel Xeon 6975P-C).", "pydefect, finite-size charge corrections, 13 runs: 2 to 3 s each on 4 vCPUs (AMD EPYC), summing to 34 s.", "Its runs, timed or not, include those on the perfect crystal, and the semilocal search for the defect's structures."]}}